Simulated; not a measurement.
{"property": "migration barrier of a dopant or an impurity", "host": "MgO", "host_structure": "rock-salt", "guest": "La", "defect": "interstitial La", "charge": 3, "unpaired_electrons": 0, "choice_of_charge": "Only this charge was tried. It needn't be the stable one at a given Fermi level.", "definition": "The highest point of the lowest path that was found on which the guest can travel without end in at least one direction, counted from the defect's lowest form (a form is a relaxed local minimum), at a fixed charge and spin. As for diffusion in equilibrium, the path needn't pass through that form, though a guest that starts there has to get out of it first. The guest may take a host atom's site while that atom stays beside it (within 3.3 Å for the lowest form, unless the path has a lower one, and about 5.8 Å on the way, or 7.3 Å in the larger cell). It leaves out the energy to form the defect, and any trapping at others.", "method": "Plane-wave PAW DFT in our DFT code, on the host's r²SCAN lattice, with the supercell fixed and all atoms free. Forms were relaxed from many starts and joined by climbing-image elastic bands, in r²SCAN at 420 eV, in 128 sites with one mean-value k-point. No further hops were tried there from a form with a displaced atom over 4.7 Å from the guest. The search then went on from its low forms and hops in 250 sites with the Γ point. In all it took 102 relaxations and 54 bands in r²SCAN. r²SCAN's barrier is from single points on the deciding structures, at 520 eV with one mean-value k-point. HSE06's adds to each of those the change from r²SCAN to HSE06 in the 128-site cell, where both relaxed the forms and the bands. HSE06 had no search of its own. The barrier has no spin polarisation. Single points at 420 eV, with the searches' k-points, then tested the lowest form and the highest saddle against r²SCAN's triplet and, if that lay under 2.5 eV above, against a start with opposite spins. Warnings about magnetism can come from those. A charged cell has a uniform background, and no correction, which would nearly cancel in a barrier. There is no zero-point, thermal, spin–orbit or added dispersion term.", "known_errors": "Against measured barriers of interstitials, r²SCAN missed 13 in covalent semiconductors, mostly silicon, by 0.11 eV on average (at worst 0.75 too low); 5 of H, Li and He in TiO₂, SnO₂ and In₂O₃ by 0.42 eV on average (at worst 1.15 too low); and 10 loosely measured ones, most in nitrides, by 0.43 eV on average (at worst 1.15 too low). HSE06 did about as well. None was of a halogen or in HfO₂, ZrO₂ or Al₂O₃, and a measured barrier can include trapping or be along a harder direction. The search can miss a lower form or path. A second one, with other random starts and twice the effort, moved 3 of 97 barriers by over 0.1 eV. VASP, on the same structures, came within 0.02 eV of 18 r²SCAN barriers of closed-shell defects in hosts with a gap, on average, and 0.11 at worst.", "doubts": ["Some of these results are doubtful; see the notes after them."], "migration_barrier_eV": {"r2SCAN": 3.81, "HSE06": 3.92}, "r2SCAN_barrier_is_for_travel": "in all three dimensions", "directions": {"about": "These are r²SCAN's as relaxed, and those by extent count from form A. Directions and planes are in the conventional cell, and stand for their equivalents, which together may span more dimensions than one path does. All but the lowest had a lighter search, and so are upper bounds.", "r2SCAN_barriers_by_extent_of_travel_eV": {"in all three dimensions": 3.81}}, "path": {"about": "Structures and energies here are r²SCAN's as relaxed, before the final single points, and energies count from form A. A letter stands for all of a form's copies by symmetry, and a hop may be taken either way. Up to five of the lowest forms are listed, with those on the path. Other atoms than those named may lie well off their sites.", "forms": {"A": {"r2SCAN_energy_eV": 0.0, "is": "La on a site of Mg, with a displaced Mg atom 3.5 Å from it. Nearest to the guest are 6 O at 2.27 to 2.35 Å."}, "B": {"r2SCAN_energy_eV": 1.33, "is": "La 0.5 Å from a site of Mg, with a displaced Mg atom 2.5 Å from it. Nearest to the guest are 3 O at 2.16 Å, 3 O at 2.50 Å and 1 Mg at 2.50 Å."}}, "hops": [{"hop": 1, "between": ["B", "A"], "largest_moves": "Mg by 3.4 Å, La by 2.6 Å and Mg by 1.9 Å", "r2SCAN_energies_along_it_eV": [1.33, 2.27, 3.81, 2.98, 1.6, 1.34, 1.36, 1.13, 0.32, 0.0], "is_the_highest": true}, {"hop": 2, "between": ["A", "A"], "largest_moves": "Mg by 1.4 Å and Mg by 1.4 Å", "r2SCAN_energies_along_it_eV": [0.0, 0.3, 0.64, 0.49, 0.13, 0.0]}], "a_sequence_of_hops_that_repeats": [1, 2, 1], "at_the_highest_saddle": "Nearest to the guest are 2 O at 2.06 Å and 2 O at 2.28 Å."}, "r2SCAN_as_relaxed_by_sites_in_the_supercell_eV": {"250": 3.81, "128, for the larger cell's form and saddle": 4.07}, "structures": {"about": "The cells are the host's r²SCAN ones. The atoms are those within 4.5 Å of the guest, in Å from it, as r²SCAN relaxed them. The saddle needn't lie beside the lowest form.", "space_group": "Fm-3m (225)", "conventional_cell_ang": [[4.204, 0.0, 0.0], [0.0, 4.204, 0.0], [0.0, 0.0, 4.204]], "supercell_ang": [[0.0, 10.511, 10.511], [10.511, 0.0, 10.511], [10.511, 10.511, 0.0]], "lowest_form": ["La 0.00 0.00 0.00", "O 0.00 2.27 0.00", "O 0.00 0.01 -2.28", "O -2.28 0.01 0.00", "O -0.02 0.03 2.31", "O 2.31 0.03 -0.02", "O -0.13 -2.35 -0.13", "Mg 2.19 0.06 2.19", "Mg -2.18 2.21 -0.01", "Mg -0.01 2.21 -2.18", "Mg -2.20 0.03 -2.20", "Mg -0.01 2.22 2.18", "Mg 2.18 2.22 -0.01", "Mg -2.25 -2.14 -0.03", "Mg -0.03 -2.14 -2.25", "Mg -2.24 0.07 2.18", "Mg 2.18 0.07 -2.24", "Mg 2.49 -1.92 -0.26", "Mg -0.26 -1.92 2.49", "Mg 1.02 -3.18 1.02", "O 2.06 -2.06 2.06", "O 2.09 2.11 2.09", "O -2.10 2.12 2.09", "O 2.09 2.12 -2.10", "O -2.15 -2.05 2.11", "O -2.10 2.12 -2.10", "O 2.11 -2.05 -2.15", "O -2.12 -2.08 -2.12", "Mg -4.29 0.03 -0.01", "Mg 0.00 4.29 0.00", "Mg -0.01 0.04 -4.29", "Mg 0.00 0.09 4.33", "Mg 4.33 0.09 0.00", "Mg -0.35 -4.41 -0.35"], "highest_saddle": ["La 0.00 0.00 0.00", "O 0.72 1.36 -1.36", "O 0.72 -1.36 1.36", "O -1.75 -1.03 -1.03", "O -1.75 1.03 1.03", "Mg -1.98 -1.23 1.23", "Mg -1.98 1.23 -1.23", "Mg 1.05 -1.72 -1.72", "Mg 1.05 1.72 1.72", "O 2.60 -1.00 -1.00", "O 2.60 1.00 1.00", "Mg 2.70 -1.14 1.14", "Mg 2.70 1.14 -1.14", "O 0.42 -3.27 -0.99", "O 0.42 -0.99 -3.27", "O 0.42 0.99 3.27", "O 0.42 3.27 0.99", "Mg 0.48 -3.28 1.12", "Mg 0.48 -1.12 3.28", "Mg 0.48 1.12 -3.28", "Mg 0.48 3.28 -1.12", "O -1.67 -3.17 1.07", "O -1.67 -1.07 3.17", "O -1.67 1.07 -3.17", "O -1.67 3.17 -1.07", "Mg -1.67 -3.18 -1.04", "Mg -1.67 1.04 3.18", "Mg -1.67 -1.04 -3.18", "Mg -1.67 3.18 1.04", "Mg -3.84 -1.06 -1.06", "Mg -3.84 1.07 1.06", "O -3.86 1.07 -1.07", "O -3.86 -1.07 1.07", "O 2.63 -3.23 1.07", "O 2.63 1.07 -3.23", "O 2.63 -1.07 3.23", "O 2.63 3.23 -1.07", "Mg 2.71 -3.33 -0.94", "Mg 2.71 0.94 3.33", "Mg 2.71 3.33 0.94", "Mg 2.71 -0.94 -3.33"]}, "notes_on_the_results": {"doubts": ["The forms with the most distant displaced atom had only the larger supercell's lighter search, so a lower path is likelier than usual.", "Form A was met only in that search, so a lower form is likelier than usual too.", "In r²SCAN a form with the displaced Mg atom 7.5 Å from the guest lies within 0.3 eV of form A, so the defect may break up before it travels."]}, "warnings_in_any_run_including_those_set_aside": {"cutoff_below_recommended": "The cutoff of 420 eV is below the recommended 500 eV.", "neb_end_point": "The last end point is at least 0.129 eV higher than another geometry on the same side of the energy maximum, so the barrier from this end point is underestimated.", "lost_moment": "An atom or the cell lost its initial magnetic moment."}, "run_times": ["a first look at one charge, with several r²SCAN relaxations side by side, in our DFT code (129 atoms): 205 s on 16 vCPUs (AMD EPYC).", "a stretch of the search, which is many r²SCAN relaxations and elastic bands, in our DFT code, 4 runs (129 to 251 atoms): 5,447 to 6,639 s each on 16 vCPUs (AMD EPYC, Intel Xeon).", "r²SCAN single point, in our DFT code, 2 runs (129 atoms): 24 to 32 s each on 16 vCPUs (AMD EPYC, Intel Xeon).", "r²SCAN single point, at the higher cutoff and on the finer mesh, in our DFT code, 2 runs (251 atoms): 62 to 63 s each on 16 vCPUs (Intel Xeon).", "relaxations in r²SCAN and then in HSE06, in our DFT code (129 atoms): 106 s on 16 vCPUs (Intel Xeon).", "elastic bands in r²SCAN and then in HSE06, with their ends' relaxations, in our DFT code (129 atoms): 1,187 s on 16 vCPUs (Intel Xeon).", "HSE06 single point, in our DFT code (129 atoms): 104 s on 16 vCPUs (Intel Xeon).", "r²SCAN single points that test a closed shell against spin-polarised states, in our DFT code, 3 runs (129 to 251 atoms): 64 to 115 s each on 16 vCPUs (Intel Xeon)."]}